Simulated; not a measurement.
{"formula": "CuWO3F2", "space_group": "P2_1/m", "property": "surface energy and band edges", "of": {"face": "(0 1 0)", "termination": "half a plane of Cu, with OF at 1.06 Å beneath it as cut"}, "method": {"name": "r²SCAN on a slab", "program": "dft", "known_error": "Magnets with a gap are untested, and on ten faces of other crystals ionisation energies were on average 0.8 eV too low in r²SCAN and 0.4 eV off in HSE06, and up to 1.7 and 1.1 too low."}, "notes": ["The slab was started in the crystal's magnetic order, and no other was tried at the face.", "The band edges are the crystal's own, and leave out the face's states in the gap.", "The moments are sizes, for each element's outermost atoms, however deep those lie. Each is within a sphere whose radius is about 0.4 of its atom's shortest bond, so a change in that bond at the face changes the value by that alone.", "The cut leaves half of one plane on each side, and a face that ends in a whole plane can have very different values.", "The slab's atoms weren't shaken in DFT, so any distortion that orders the orbitals at the face may have been missed. In our tests with a U on six faces whose ions have a choice of orbitals, shaking lowered two surface energies, by 12 and 23%.", "The slab is bare and stoichiometric. A learned potential (PET-OMat) chose its cut and starting positions, from which r²SCAN relaxed it, with its middle held. A reconstruction may have been missed.", "The values leave out spin–orbit coupling.", "The remaining notes are on the crystal's structure and ground state.", "r²SCAN can choose the wrong magnetic order, or give one to a crystal that really has none."], "caution": "Some of these results are doubtful; see the notes after them.", "values": {"surface_energy_J_per_m2": 0.77, "ionisation_energy_eV": 8.43, "electron_affinity_eV": 6.52, "gap_at_face_eV": 1.31, "empty_surface_states_below_conduction_bottom_eV": 0.6, "tensile_surface_stress_averaged_over_directions_N_per_m": -1.0, "outer_atoms_move_out_from_slab_middle_A": {"Cu": -1.53}, "moment_within_spheres_of_topmost_atoms_μB": {"Cu": 0.67}, "their_moment_within_spheres_in_the_crystal_μB": {"Cu": 0.74}}, "structure": {"cell": {"a": 3.689, "b": 9.606, "c": 5.218, "beta": 106.07}, "sites": [["Cu", "2a", 0, 0, 0], ["W", "2e", 0.2139, 0.25, 0.5307], ["O", "2e", 0.7445, 0.25, 0.6149], ["O", "4f", 0.1244, 0.1094, 0.3082], ["F", "4f", 0.3418, 0.1104, 0.8561]], "relaxed_in": "r²SCAN", "starting_structure": "a calculated one from the Materials Project", "slab": {"atoms": 84, "thickness_A": 28.8, "surface_cell": {"a": 3.69, "b": 10.06, "gamma": 85.4}}}, "ground_state": {"method": "r²SCAN", "program": "dft", "energy_above_hull_meV_per_atom": 0, "magnetic_order": "antiferromagnetic"}, "notes_on_the_results": {"notes": ["Relaxing forms new Cu–O bonds of 1.97 Å in place of severed ones.", "It moves Cu atoms by up to 1.6 Å, so the values are of a face that has rearranged, and may no longer end as it was cut.", "A calculation of the band edges in HSE06 failed.", "The surface stress isn't converged with thickness: a thinner slab gives -1.5 N/m.", "The cut breaks 5.4 Cu–F (1.95 Å) and 5.4 Cu–O (1.87 Å) bonds per nm², besides 5.4 Cu–F (2.56 Å) contacts, for the two new faces together.", "The remaining notes are on the crystal's structure and ground state.", "Without a U, the gap in r²SCAN of a compound with moments on an open d shell can be several times too narrow."]}, "run_times": {"this_property": ["The learned potential PET-OMat, first guess at the structure, which DFT may not use (28 atoms): 12 s on 4 vCPUs (AMD EPYC).", "The learned potential PET-OMat, screening and relaxations of candidate slabs, 4 runs: from 69 s (at most 96 atoms, 1 face) to 20 min (at most 200 atoms, 8 faces) on 16 vCPUs, summing to 30 min.", "r²SCAN relaxation in a fixed cell, 8 runs (spin-polarised, cell with vacuum): from 1.8 min (56 atoms, 10 k-points, 7 steps) to 7.0 min (168 atoms, 4 k-points, 8 steps) on 16 vCPUs (AMD EPYC), summing to 27 min.", "r²SCAN single point, 16 runs (spin-polarised): from 12 s (28 atoms, 48 k-points) to 3.4 min (84 atoms, 24 k-points, cell with vacuum) on 16 vCPUs (AMD EPYC), summing to 21 min.", "r²SCAN single point with band energies, 5 runs (spin-polarised): from 9 s (28 atoms, 24 k-points, bands at 1 k-point) to 6.9 min (168 atoms, 6 k-points, bands at 14 k-points, cell with vacuum) on 16 vCPUs (AMD EPYC), summing to 21 min.", "HSE06 single point with band energies (28 atoms, 24 k-points, bands at 2 k-points, spin-polarised): 75 s on 16 vCPUs (AMD EPYC).", "HSE06 single point (112 atoms, 4 k-points, spin-polarised, cell with vacuum): 2.3 h on 32 vCPUs (AMD EPYC).", "HSE06 single point (56 atoms, 8 k-points, spin-polarised, cell with vacuum): 79 min on 16 vCPUs (AMD EPYC).", "HSE06 single point, unfinished, 2 runs (56 atoms, spin-polarised, cell with vacuum): 5.0 h (8 k-points) and 5.0 h (10 k-points) on 16 vCPUs (AMD EPYC).", "Together these used 282 vCPU-hours.", "These runs were for 4 cuts of its faces together."]}}